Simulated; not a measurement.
{"material": "amorphous SiO₂/largely crystalline HfO₂ with an oxide layer of 50% La and 50% Lu, at 3.6×10¹⁴ cations/cm²", "family": "thinner and thicker dipole layers between amorphous silica and largely crystalline hafnia", "design": {"dopant": "Lu", "codopant": "La", "share": 50, "cations": 4}, "added_cations_1e14_per_cm2": {"La": 1.81, "Lu": 1.81}, "method": "Learned potentials made this structure. NEP89 quenched the two films, and PET-MAD relaxed them, and then, with every mass set to 25 u, melted the middle of the stack at 5000 K, held it at 3200 K for 4.5 ps, cooled it to 1400 K in 9 ps and then to 100 K, and relaxed it. r²SCAN at 500 eV (PAW, Γ point, dipole correction) then relaxed it for up to 12 steps, towards 0.12 eV/Å. Atoms tagged 0 stayed where the potentials put them, and those tagged 2 moved as one body. The undoped stacks' and crystalline oxides' values were calculated beforehand in the DFT code, with the same PAW files. A threshold shift is the vacuum step of a blank, which is the same stack with a layer of HfO₂, less this stack's. The blank's layer has as many cations as this one. What HSE06 adds to the blank is taken from a blank with eight. No cell was tested for whether bonds still join the silica to the hafnia.", "check_against_measurements": "At this dose the method failed its check. With La, Al and Y, mean shifts from the blank were 0.165 V off, where predicting no shift gives 0.166, though the three came out in the measured order. From the stack with no layer, which wasn't the check's zero, they were 0.05 V off. The measured values were interpolated or scaled from other doses, and the other elements and quantities are unchecked at this one. Measured with La alone, in other stacks: −55 mV for each 10¹⁴/cm² (Suarez-Segovia et al., IEEE Electron Device Letters), and −0.35 V from a cap of unknown dose (Sato et al., VLSI Symposium 2008). No measured shift was compared for Lu.", "limits": "There is no silicon channel, gate metal or fixed charge, and the layer was put at the interface by hand. The potentials have no explicit long-range electrostatics. PET-MAD's energies favour large dipoles more than r²SCAN's do, so it probably exaggerates differences between layers. The slab's free faces can set its gap. The melt's height is fixed by an assumed volume for each oxide, which the added thickness mostly repeats.", "note": "This is one small glass. Its step scatters from glass to glass by 0.6 to 1.2 V, depending on the layer, so only the mean of many is a prediction. A state's shares are as the DFT code divides it among the atoms, and another division would give other shares.", "zero_of_the_shifts": "The blank only adds HfO₂ to HfO₂, which should shift nothing, yet its vacuum step lies 0.21 ± 0.05 V from that of the stack with no layer, for an unknown cause. So the zero of these shifts is unsure by about that much, and those from the blank were mostly more negative than the measured ones.", "threshold_shift_of_all_cells_V": {"mean": -0.319, "standard_error": 0.07, "cells": 128, "mean_from_the_stack_with_no_layer": -0.106}, "r2SCAN": {"vacuum_step_hafnia_less_silica_eV": -0.383, "slab_gap_eV": 4.357, "highest_filled_state_shares": {"Si": 0.01, "O": 0.94, "Hf": 0.04, "La": 0.0, "Lu": 0.0}, "lowest_empty_state_shares": {"Si": 0.09, "O": 0.51, "Hf": 0.38, "La": 0.0, "Lu": 0.02}, "threshold_shift_V": -0.798, "largest_force_left_eV_per_angstrom": 0.07, "dopants": {"La": {"effective_coordination_number": 5.91, "oxygen_bond_angstrom": 2.436, "share_of_its_oxygens_on_Si": 0.54, "share_of_its_oxygens_on_Hf": 0.69}, "Lu": {"effective_coordination_number": 3.73, "oxygen_bond_angstrom": 2.109, "share_of_its_oxygens_on_Si": 0.75, "share_of_its_oxygens_on_Hf": 0.38}}, "Si_O_Si_bridges": 40, "oxygens_on_one_Si": 16, "O_O_bonds": 0}, "structure_from_the_learned_potentials": {"cell_angstrom": [10.5, 10.5, 28.0], "elements": "Si Si O O O Si O Si Si O O Si O O Si O O O O O O Si O O Si Si Si Si O O O Si O O O O Si O Si O O O O O Si O O O Si O O Si O Si O O Si O O O Si O Si O O O O O Si O Si O O O O Hf O Hf O Hf O O Hf O Hf Hf O O Hf O O O Hf O Hf O Hf O O O Hf O Hf O Hf Hf O Hf O O O O O O O O O O O O Hf O O O O Hf Hf O O Hf O O O Hf Hf Hf O Hf O O Hf O O O La O O O O Lu O La O Lu", "tags": "0110110001000111101101101011110110011101111111001001001110100000110001002121111122221222211212122111112211122121112121212212121212222122211122111111111111", "positions_angstrom": [[5.265, 9.789, 6.201], [7.436, 5.813, 9.222], [0.508, 9.304, 13.908], [4.364, 3.748, 6.606], [8.529, 5.253, 10.338], [9.354, 9.185, 13.929], [2.082, 4.79, 7.256], [4.171, 7.804, 8.214], [0.012, 1.104, 6.928], [3.138, 2.576, 11.922], [4.382, 6.175, 7.934], [0.307, 8.926, 5.936], [2.952, 1.602, 7.411], [9.095, 0.192, 10.926], [9.668, 9.176, 11.058], [2.825, 8.393, 13.025], [5.309, 7.903, 12.087], [5.263, 8.869, 7.578], [7.66, 2.054, 9.578], [0.764, 9.083, 11.319], [6.665, 4.502, 8.726], [3.345, 0.987, 11.546], [1.809, 2.971, 9.172], [0.81, 10.486, 6.04], [4.408, 8.091, 13.437], [8.231, 9.89, 6.173], [3.879, 5.852, 15.368], [4.952, 7.01, 10.791], [2.162, 0.39, 12.543], [4.75, 0.428, 11.98], [0.596, 0.721, 8.426], [8.22, 2.939, 16.405], [9.768, 2.811, 10.779], [3.448, 6.298, 5.565], [4.139, 8.991, 5.275], [9.034, 8.377, 12.393], [1.603, 9.392, 12.706], [7.644, 2.099, 12.203], [2.056, 1.378, 8.744], [2.148, 4.396, 13.478], [9.289, 8.268, 9.774], [4.395, 6.597, 14.054], [6.424, 6.753, 10.052], [7.408, 4.717, 12.83], [9.907, 4.35, 10.27], [7.205, 4.136, 17.071], [1.498, 8.148, 5.145], [10.365, 4.466, 8.733], [8.551, 1.723, 10.909], [6.758, 9.815, 5.514], [2.825, 8.132, 7.356], [6.399, 3.084, 9.466], [8.307, 6.558, 8.026], [2.994, 7.885, 5.748], [4.128, 8.015, 9.782], [2.837, 0.715, 9.978], [6.594, 3.419, 12.402], [8.932, 0.849, 6.565], [0.33, 5.151, 11.297], [9.318, 9.075, 5.247], [3.603, 5.219, 6.826], [0.397, 2.699, 6.817], [4.455, 2.186, 7.212], [5.073, 0.924, 6.375], [5.913, 3.522, 10.918], [8.491, 10.486, 13.872], [5.297, 2.321, 8.611], [10.45, 8.149, 7.355], [1.056, 3.74, 7.926], [4.022, 5.747, 11.065], [9.045, 8.014, 8.184], [8.076, 9.159, 7.606], [2.114, 5.6, 22.795], [4.433, 4.331, 15.194], [9.11, 5.6, 22.792], [8.978, 8.639, 17.093], [4.552, 6.51, 16.728], [3.907, 5.548, 18.716], [7.159, 9.698, 17.096], [7.28, 0.521, 18.635], [9.103, 2.791, 22.851], [2.109, 0.35, 22.801], [0.361, 1.642, 22.429], [0.365, 0.388, 20.846], [1.852, 3.061, 17.539], [9.116, 9.479, 21.332], [9.115, 0.351, 22.803], [0.36, 3.114, 21.043], [3.862, 6.89, 22.427], [8.98, 8.219, 15.151], [5.045, 9.094, 14.486], [5.611, 8.04, 22.854], [7.252, 5.474, 18.676], [5.607, 0.35, 22.788], [0.681, 4.599, 15.051], [7.37, 0.383, 20.845], [2.113, 4.228, 21.324], [9.108, 4.868, 19.182], [0.297, 2.247, 18.468], [2.076, 9.66, 19.233], [3.452, 2.906, 14.08], [5.463, 1.491, 18.157], [9.107, 4.225, 21.326], [7.348, 5.636, 20.845], [0.479, 5.751, 18.749], [3.87, 0.137, 18.666], [0.16, 9.843, 16.932], [5.605, 4.23, 21.328], [2.114, 2.792, 22.852], [7.563, 7.139, 17.517], [2.112, 8.042, 22.853], [0.672, 4.72, 17.083], [2.316, 6.802, 18.509], [5.695, 9.594, 19.202], [7.366, 8.36, 21.042], [2.469, 1.159, 17.768], [5.607, 5.598, 22.806], [9.068, 9.873, 19.068], [3.85, 0.381, 20.84], [3.988, 9.225, 17.267], [5.613, 9.472, 21.324], [5.604, 2.79, 22.852], [4.391, 1.681, 15.428], [3.863, 8.357, 21.034], [10.154, 5.878, 14.046], [3.857, 1.641, 22.421], [5.357, 2.901, 16.645], [3.859, 3.104, 21.027], [5.646, 4.364, 19.242], [7.361, 6.89, 22.429], [0.365, 8.36, 21.032], [0.366, 5.638, 20.84], [7.354, 3.11, 21.033], [0.475, 0.358, 18.646], [0.365, 6.894, 22.423], [2.114, 9.478, 21.326], [3.866, 5.634, 20.843], [5.711, 8.178, 17.561], [1.899, 2.894, 15.499], [2.276, 6.066, 15.546], [7.357, 1.644, 22.423], [9.117, 8.04, 22.855], [2.067, 4.37, 19.263], [8.336, 1.867, 17.67], [1.92, 8.201, 16.721], [7.015, 2.232, 15.543], [5.426, 2.87, 13.33], [9.483, 3.429, 15.573], [10.329, 7.348, 17.781], [2.428, 4.522, 11.453], [5.515, 6.874, 19.017], [6.213, 0.543, 13.944], [3.771, 3.858, 17.554], [8.934, 6.079, 12.524]]}, "structure_after_r2SCAN": {"cell_angstrom": [10.5, 10.5, 28.0], "elements": "Si Si O O O Si O Si Si O O Si O O Si O O O O O O Si O O Si Si Si Si O O O Si O O O O Si O Si O O O O O Si O O O Si O O Si O Si O O Si O O O Si O Si O O O O O Si O Si O O O O Hf O Hf O Hf O O Hf O Hf Hf O O Hf O O O Hf O Hf O Hf O O O Hf O Hf O Hf Hf O Hf O O O O O O O O O O O O Hf O O O O Hf Hf O O Hf O O O Hf Hf Hf O Hf O O Hf O O O La O O O O Lu O La O Lu", "tags": "0110110001000111101101101011110110011101111111001001001110100000110001002121111122221222211212122111112211122121112121212212121212222122211122111111111111", "positions_angstrom": [[5.265, 9.789, 6.201], [7.44, 5.812, 9.227], [0.557, 9.305, 13.899], [4.364, 3.748, 6.606], [8.53, 5.255, 10.345], [9.417, 9.136, 13.967], [2.082, 4.79, 7.256], [4.171, 7.804, 8.214], [0.012, 1.104, 6.928], [3.185, 2.534, 11.923], [4.382, 6.175, 7.934], [0.307, 8.926, 5.936], [2.952, 1.602, 7.411], [9.113, 0.178, 10.924], [9.695, 9.16, 11.067], [2.808, 8.262, 12.965], [5.301, 7.779, 12.123], [5.263, 8.869, 7.578], [7.667, 2.051, 9.57], [0.796, 9.108, 11.305], [6.665, 4.502, 8.726], [3.412, 0.958, 11.517], [1.811, 2.969, 9.167], [0.81, 10.486, 6.04], [4.375, 7.992, 13.454], [8.231, 9.89, 6.173], [3.907, 5.715, 15.46], [4.94, 6.966, 10.781], [2.296, 0.322, 12.573], [4.847, 0.418, 11.86], [0.596, 0.721, 8.426], [8.266, 2.715, 16.484], [9.775, 2.809, 10.765], [3.448, 6.298, 5.565], [4.139, 8.991, 5.275], [9.105, 8.343, 12.416], [1.649, 9.354, 12.696], [7.678, 2.069, 12.203], [2.056, 1.378, 8.744], [2.161, 4.271, 13.554], [9.304, 8.269, 9.774], [4.37, 6.535, 14.162], [6.41, 6.749, 10.03], [7.427, 4.672, 12.854], [9.905, 4.355, 10.272], [7.259, 3.907, 17.165], [1.498, 8.148, 5.145], [10.365, 4.466, 8.733], [8.566, 1.709, 10.894], [6.758, 9.815, 5.514], [2.825, 8.132, 7.356], [6.403, 3.082, 9.472], [8.307, 6.558, 8.026], [2.994, 7.885, 5.748], [4.128, 8.001, 9.787], [2.835, 0.706, 9.971], [6.619, 3.373, 12.42], [8.932, 0.849, 6.565], [0.326, 5.135, 11.322], [9.318, 9.075, 5.247], [3.603, 5.219, 6.826], [0.397, 2.699, 6.817], [4.455, 2.186, 7.212], [5.073, 0.924, 6.375], [5.941, 3.51, 10.936], [8.518, 10.411, 13.917], [5.297, 2.321, 8.611], [10.45, 8.149, 7.355], [1.056, 3.74, 7.926], [4.005, 5.7, 11.026], [9.045, 8.014, 8.184], [8.076, 9.159, 7.606], [2.201, 5.338, 22.907], [4.465, 4.203, 15.259], [9.197, 5.338, 22.904], [9.077, 8.401, 17.162], [4.585, 6.34, 16.834], [3.986, 5.297, 18.831], [7.254, 9.443, 17.218], [7.367, 0.276, 18.734], [9.19, 2.528, 22.963], [2.196, 0.087, 22.913], [0.448, 1.379, 22.541], [0.452, 0.126, 20.958], [1.925, 2.825, 17.625], [9.204, 9.217, 21.444], [9.202, 0.089, 22.915], [0.447, 2.852, 21.155], [3.949, 6.628, 22.539], [9.079, 8.128, 15.174], [4.987, 9.072, 14.43], [5.699, 7.777, 22.966], [7.336, 5.223, 18.782], [5.694, 0.087, 22.9], [0.718, 4.401, 15.159], [7.457, 0.12, 20.957], [2.2, 3.965, 21.436], [9.185, 4.619, 19.289], [0.368, 2.003, 18.546], [2.172, 9.415, 19.325], [3.5, 2.791, 14.13], [5.54, 1.244, 18.216], [9.194, 3.963, 21.438], [7.435, 5.374, 20.957], [0.549, 5.503, 18.858], [3.972, -0.081, 18.781], [0.257, 9.607, 17.041], [5.692, 3.967, 21.44], [2.201, 2.53, 22.964], [7.656, 6.892, 17.614], [2.199, 7.78, 22.965], [0.744, 4.488, 17.187], [2.39, 6.544, 18.673], [5.787, 9.357, 19.322], [7.454, 8.098, 21.154], [2.572, 0.941, 17.883], [5.694, 5.335, 22.918], [9.155, 9.63, 19.156], [3.937, 0.118, 20.952], [4.12, 9.025, 17.378], [5.7, 9.209, 21.436], [5.692, 2.528, 22.964], [4.439, 1.536, 15.432], [3.95, 8.094, 21.146], [10.161, 5.664, 14.146], [3.944, 1.378, 22.533], [5.41, 2.672, 16.719], [3.946, 2.842, 21.139], [5.73, 4.107, 19.35], [7.448, 6.627, 22.541], [0.452, 8.098, 21.144], [0.454, 5.375, 20.952], [7.442, 2.848, 21.145], [0.56, 0.122, 18.763], [0.452, 6.631, 22.535], [2.201, 9.216, 21.438], [3.953, 5.371, 20.955], [5.817, 7.936, 17.709], [1.961, 2.723, 15.566], [2.303, 5.894, 15.666], [7.445, 1.381, 22.535], [9.204, 7.778, 22.967], [2.149, 4.098, 19.363], [8.377, 1.629, 17.739], [2.047, 8.003, 16.925], [7.063, 2.043, 15.594], [5.47, 2.805, 13.362], [9.54, 3.215, 15.673], [10.408, 7.092, 17.863], [2.418, 4.476, 11.527], [5.608, 6.613, 19.139], [6.244, 0.453, 13.894], [3.849, 3.65, 17.626], [8.98, 6.02, 12.618]]}, "run_times": ["melt and quench of 2 cells with the learned potential PET-MAD, 64 runs (154 atoms): 2,233 to 4,545 s each on 4 vCPUs (AMD EPYC, Intel Xeon).", "r²SCAN relaxation, 128 runs (154 atoms): 103 to 852 s each on 16 vCPUs (AMD EPYC, Intel Xeon).", "HSE06 single point, 4 runs (154 atoms): 422 to 694 s each on 16 vCPUs (AMD EPYC)."]}